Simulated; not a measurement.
{"formula": "HgCdTe2", "space_group": "P-4m2", "property": "point defect", "of": {"defect": "Hg on Cd's site"}, "method": {"name": "HSE06 supercell at one k-point, with the atoms held where r²SCAN+rVV10 left them after a search in PBEsol, and corrected for its size", "program": "VASP 6.6.1, with our DFT code for the band gap and the permittivities, and pydefect 0.10.1 for the correction", "known_error": "This sort of defect wasn't checked systematically, but donors' levels deeper than 0.1 eV were 0.3 eV from measured ones on average, and anion vacancies' 0.5 eV."}, "notes": ["An electron that might trap itself beside it wasn't sought. Only the nearest neighbours are listed, so longer bonds may be left out.", "The remaining notes are on the crystal's structure and ground state.", "The ground state's two gaps alone don't show whether spin–orbit coupling has inverted the bands.", "With spin–orbit coupling a gap in r²SCAN+rVV10 is usually too narrow, unless the bands are inverted, so it needn't be nearer the real one than the gap without."], "caution": "Some of these results are doubtful; see the notes after them.", "values": {"host_band_gap_eV": 0.72, "stable_charges": [0], "transition_levels": []}, "structure": {"cell": {"a": 4.615, "c": 6.511}, "sites": [["Hg", "1a", 0, 0, 0], ["Cd", "1c", 0.5, 0.5, 0.5], ["Te", "2g", 0, 0.5, 0.2511]], "relaxed_in": "r²SCAN+rVV10", "starting_structure": "an ordered model of a disordered alloy, made by putting other elements into a structure from the Materials Project or the Crystallography Open Database and relaxing it with the learned potential PET-OMat"}, "ground_state": {"method": "r²SCAN+rVV10", "program": "our DFT code", "energy_above_hull_meV_per_atom": 5, "magnetic_order": "none"}, "notes_on_the_results": {"notes": ["Charges from +2 to −2 were calculated, in a supercell of 48 atoms whose images lie 12.2 Å apart. There, at one mean-value k-point, away from Γ, VASP relaxed 14 defect structures with PBEsol, and then, with r²SCAN+rVV10, the best at each charge that the defect held. A relaxation stops, often at its first step in the second functional, once it is predicted to gain under 4 meV more in the first or 8 meV in the second, and that gain is counted. One that runs out of steps may have up to 50 meV left. The size correction (after Kumagai and Oba) uses a static permittivity of 15.3 to 17.5 by axis. Across a direct gap of only 0.34 eV that permittivity may be too large, and so the correction too small.", "VASP then ran HSE06 on one of the defect's structures and on the perfect cell, with the atoms held. Those are the states that were stable in r²SCAN or might become so, and the hybrid hasn't tested any other charge. The valence-band top is the perfect cell's highest level, moved by r²SCAN's step from its k-point to the true top, and the gap of 0.7 eV is HSE06's by our DFT code. These values leave out spin–orbit coupling, which narrows the ground state's gap by 0.24 eV.", "The defect is neutral at every Fermi level, with no level found in the gap. No positive state was found to be stable in the gap. No negative state was found to be stable in the gap.", "Counting from the valence-band top, the study from r²SCAN+rVV10's energies, in the same gap, has no level in the gap.", "At a charge of 0, it has 4 Te at 2.82 Å, where Cd had 4 Te at 2.82 Å.", "Another form of this crystal is 1 meV per atom lower, so this one may be unstable to a distortion that this supercell can't hold.", "The remaining notes are on the crystal's structure and ground state.", "In r²SCAN+rVV10, a gap as narrow as this crystal's is often half the real one, or less."]}, "run_times": {"this_property": ["Our DFT code, r²SCAN single point, 2 runs (4 atoms): 6 s (64 k-points) and 9 s (256 k-points) on 4 vCPUs (AMD EPYC).", "Our DFT code, r²SCAN single point with band energies, 4 runs (4 atoms): from 7 s (150 k-points, bands at 3 k-points) to 12 s (150 k-points, bands at 90 k-points) on 4 vCPUs (AMD EPYC), summing to 34 s.", "Our DFT code, HSE06 single point (4 atoms, 108 k-points): 16 s on 16 vCPUs (AMD EPYC).", "Our DFT code, r²SCAN DFPT Γ-point phonons, permittivity and Born charges with their ground state (4 atoms, 256 k-points, 1,372-point k-mesh for the density and further k-points of its own for the field's response): 25 s on 16 vCPUs (AMD EPYC).", "pydefect, finite-size charge corrections, 13 runs: 2 to 3 s each on 4 vCPUs (AMD EPYC), summing to 27 s.", "Its runs, timed or not, include those on the perfect crystal, and the semilocal search for the defect's structures."]}}